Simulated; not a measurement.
{"formula": "CaY3Te4", "space_group": "Cmmm", "property": "Bader charges", "method": {"name": "r²SCAN+rVV10, with Bader's analysis of the density", "program": "our DFT code", "known_error": "In our tests on over 100 crystals, our DFT code's and VASP's mean charges of an element differed by 0.01 e in the median, and by about 0.3 e at most, in perchlorates, where our DFT code's match a calculation with all the electrons."}, "notes": ["A Bader charge is not an oxidation state: in a salt it's usually smaller, and in an alloy it also counts how the atoms share the space.", "Our own script averages the atoms' charges, and gives any maximum of the density on a bond between two like atoms of a non-metal or metalloid to those atoms.", "Electrons between the atoms, as in an electride, count as an atom's unless the density has a maximum there.", "The values leave out spin–orbit coupling."], "values": {"mean_charges_e": {"Ca": 1.39, "Y": 1.65, "Te": -1.59}, "mean_basin_volumes_Å3": {"Ca": 14.2, "Y": 17.4, "Te": 42.2}}, "structure": {"cell": {"a": 8.745, "b": 12.362, "c": 4.352}, "sites": [["Ca", "2a", 0, 0, 0], ["Y", "2b", 0.5, 0, 0], ["Y", "4f", 0.25, 0.25, 0.5], ["Te", "4h", 0.2515, 0, 0.5], ["Te", "4i", 0, 0.2504, 0]], "relaxed_in": "r²SCAN+rVV10", "starting_structure": "a calculated one from the Alexandria database"}, "ground_state": {"method": "r²SCAN+rVV10", "program": "our DFT code", "energy_above_hull_meV_per_atom": 35, "magnetic_order": "none"}, "run_times": {"this_property": ["Our DFT code, r²SCAN+rVV10 single point with Bader charges (8 atoms, 384 k-points): 9 s on 16 vCPUs (AMD EPYC)."]}}